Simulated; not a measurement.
{"series": "Loss of NEtMe from M(NEtMe)4 as a radical, in the gas", "what_changes": "the central atom, M", "about": "These values are gathered from the members' own records, and the series may have further members that aren't given here. A pair of members is compared in the methods that have both. The methods disagree on it if two put it in opposite orders, each by more than any stated margin, and it's otherwise too close to tell if one is within that margin. Signs are counted likewise. A percentage is null where the mean size is within the margin. Agreement between methods doesn't show that they're right.", "quantities": [{"quantity": "the reaction's enthalpy at 298 K, in kJ/mol", "methods_and_checks": [{"for": ["Ti(NEtMe)4", "Zr(NEtMe)4", "Hf(NEtMe)4", "V(NEtMe)4", "Mo(NEtMe)4"], "about": "Single points, in Gaussian bases, on PBE0-D3(BJ) structures, with shared vibrational and spin–orbit terms. CCSD(T) is in a triple-zeta basis, with MP2's correction to quadruple zeta. A member may never have been made. The check that follows covers only the members that are marked as within it. On 30 measured transition metals' bond enthalpies (nearly all to F, Cl or methyl, and none of them to Zr or Hf), ωB97M-V is off by a mean of 18 kJ/mol (4.8%), and passes the marks that were set beforehand."}, {"for": ["Si(NEtMe)4", "Ge(NEtMe)4", "Sn(NEtMe)4", "Pb(NEtMe)4"], "about": "Single points, in Gaussian bases, on PBE0-D3(BJ) structures, with shared vibrational and spin–orbit terms. CCSD(T) is in a triple-zeta basis, with MP2's correction to quadruple zeta. A member may never have been made. The check that follows covers only the members that are marked as within it. On 36 measured main-group bond enthalpies (nearly all to H, halogens or alkyls, and none of them to Ga or In), ωB97M-V is off by a mean of 10 kJ/mol (3.1%), and passes the marks that were set beforehand."}], "members": [{"member": "Ti(NEtMe)4", "ωB97M-V": 315.1, "PBE0-D3(BJ)": 315.5, "r²SCAN-D4": 321.9, "ωB97M(2)": 341.8}, {"member": "Zr(NEtMe)4", "ωB97M-V": 372.9, "PBE0-D3(BJ)": 355.8, "r²SCAN-D4": 342.8, "ωB97M(2)": 375.2}, {"member": "Hf(NEtMe)4", "ωB97M-V": 398.1, "PBE0-D3(BJ)": 376.6, "r²SCAN-D4": 363.4, "ωB97M(2)": 398.8}, {"member": "V(NEtMe)4", "ωB97M-V": 269.0, "PBE0-D3(BJ)": 270.2, "r²SCAN-D4": 284.0, "ωB97M(2)": 306.8}, {"member": "Mo(NEtMe)4", "ωB97M-V": 275.5, "PBE0-D3(BJ)": 259.0, "r²SCAN-D4": 254.6, "ωB97M(2)": 302.8}, {"member": "Si(NEtMe)4", "ωB97M-V": 423.8, "PBE0-D3(BJ)": 390.4, "r²SCAN-D4": 372.5, "ωB97M(2)": 420.4}, {"member": "Ge(NEtMe)4", "ωB97M-V": 313.3, "PBE0-D3(BJ)": 289.8, "r²SCAN-D4": 262.3, "ωB97M(2)": 317.9}, {"member": "Sn(NEtMe)4", "ωB97M-V": 245.4, "PBE0-D3(BJ)": 216.0, "r²SCAN-D4": 186.3, "ωB97M(2)": 248.0}, {"member": "Pb(NEtMe)4", "ωB97M-V": 115.1, "PBE0-D3(BJ)": 82.9, "r²SCAN-D4": 53.0, "ωB97M(2)": 122.5}], "agreement": {"margin": 4.0, "all methods": {"on_each_member's_sign": {"agree": 9, "disagree": 0}, "on_each_pair's_order": {"agree": 33, "disagree": 2, "too_close_to_tell": 1}}, "PBE0-D3(BJ) against ωB97M-V": {"on_each_member's_sign": {"agree": 9, "disagree": 0}, "on_each_pair's_order": {"agree": 34, "disagree": 1, "too_close_to_tell": 1}, "mean_difference": -19.1, "mean_absolute_difference_as_percent_of_the_mean_size": 6.4, "mean_absolute_difference_in_changes_between_members_as_percent_of_their_mean_size": 13.8}, "r²SCAN-D4 against ωB97M-V": {"on_each_member's_sign": {"agree": 9, "disagree": 0}, "on_each_pair's_order": {"agree": 33, "disagree": 2, "too_close_to_tell": 1}, "mean_difference": -31.9, "mean_absolute_difference_as_percent_of_the_mean_size": 12.1, "mean_absolute_difference_in_changes_between_members_as_percent_of_their_mean_size": 30.3}, "ωB97M(2) against ωB97M-V": {"on_each_member's_sign": {"agree": 9, "disagree": 0}, "on_each_pair's_order": {"agree": 34, "disagree": 0, "too_close_to_tell": 2}, "mean_difference": 11.8, "mean_absolute_difference_as_percent_of_the_mean_size": 4.1, "mean_absolute_difference_in_changes_between_members_as_percent_of_their_mean_size": 15.4}}}, {"quantity": "the length of the bond that breaks, in Å", "methods_and_checks": ["Relaxed in PBE0-D3(BJ), in the DFT code. On 33 measured gas-phase bond lengths, PBE0-D3(BJ) is off by a mean of 0.009 Å (0.5%), and passes the marks that were set beforehand."], "members": [{"member": "Ti(NEtMe)4", "PBE0-D3(BJ)": 1.906}, {"member": "Zr(NEtMe)4", "PBE0-D3(BJ)": 2.067}, {"member": "Hf(NEtMe)4", "PBE0-D3(BJ)": 2.05}, {"member": "V(NEtMe)4", "PBE0-D3(BJ)": 1.861}, {"member": "Mo(NEtMe)4", "PBE0-D3(BJ)": 1.934}, {"member": "Si(NEtMe)4", "PBE0-D3(BJ)": 1.723}, {"member": "Ge(NEtMe)4", "PBE0-D3(BJ)": 1.824}, {"member": "Sn(NEtMe)4", "PBE0-D3(BJ)": 2.042}, {"member": "Pb(NEtMe)4", "PBE0-D3(BJ)": 2.171}]}]}